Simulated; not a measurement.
{"formula": "Na2CaPuBr8", "space_group": "P2/m", "property": "electric field gradients and quadrupole couplings", "method": {"name": "r²SCAN+U (U = 1 eV on Pu)", "program": "dft", "known_error": "In our tests on 74 crystals, none a known magnet or with a U, 83 quadrupole couplings lay typically 10% from the measured ones, but small ones can be far off, and in four salts with nearly degenerate d orbitals Fe's Mössbauer splittings were mostly 1.6 to 3 times too large."}, "notes": ["The gradients are for atoms at rest. Vzz is the tensor's principal value of largest size. A coupling is the size of eQVzz/h, for the isotope's tabulated quadrupole moment Q (Stone, IAEA, INDC(NDS)-0833, 2021). A site's number counts its element's sites in the structure's order.", "Spin–orbit coupling is left out, which can move the gradients at and beside Pu. In our tests it moved some heavy elements' by next to nothing, and Bi's in Bi₂Se₃ by over half.", "The remaining notes are on the crystal's structure and ground state.", "r²SCAN+U can choose the wrong magnetic order, or give one to a crystal that really has none."], "caution": "Some of these results are doubtful; see the notes after them.", "values": {"sites": {"Na": {"Vzz_1e21_V_per_m2": 0.74, "asymmetry": 0.1, "isotope": "23Na", "quadrupole_coupling_size_MHz": 1.85, "highest_NQR_line_MHz": 0.928}, "Ca": {"Vzz_1e21_V_per_m2": -3.68, "asymmetry": 0.39, "isotope": "43Ca", "quadrupole_coupling_size_MHz": 3.63, "highest_NQR_line_MHz": 0.766}, "Pu": {"Vzz_1e21_V_per_m2": null}, "Br1": {"Vzz_1e21_V_per_m2": -6.39, "asymmetry": 0.98, "isotope": "79Br", "quadrupole_coupling_size_MHz": 47.7, "highest_NQR_line_MHz": 27.4}, "Br2": {"Vzz_1e21_V_per_m2": 15.7, "asymmetry": 0.37, "Vzz_axis": "towards a neighbouring Pu", "isotope": "79Br", "quadrupole_coupling_size_MHz": 117, "highest_NQR_line_MHz": 59.7}, "Br3": {"Vzz_1e21_V_per_m2": -13.5, "asymmetry": 0.97, "isotope": "79Br", "quadrupole_coupling_size_MHz": 100, "highest_NQR_line_MHz": 57.5}}}, "structure": {"cell": {"a": 6.6, "b": 8.703, "c": 6.983, "beta": 92.86}, "sites": [["Na", "2i", 0, 0.2373, 0], ["Ca", "1g", 0.5, 0, 0.5], ["Pu", "1h", 0.5, 0.5, 0.5], ["Br", "2m", 0.2378, 0, 0.1748], ["Br", "2n", 0.2453, 0.5, 0.1748], ["Br", "4o", 0.2723, 0.2648, 0.6531]], "relaxed_in": "r²SCAN+U (U = 1 eV on Pu)", "starting_structure": "a calculated one from the Alexandria database"}, "ground_state": {"method": "r²SCAN+U", "program": "dft", "energy_above_hull_meV_per_atom": 37, "magnetic_order": "ferromagnetic", "kind_of_order_is_decided_in_this_method": false}, "notes_on_the_results": {"notes": ["In 10²¹ V/m², Vzz comes out as −24.6 (asymmetry 0.36) at Pu. That isn't given as a value, since the f shell may be partly filled, and this calculation can't be relied on for which of its orbitals are filled.", "By Löwdin's projections, Br1's p orbital along the axis of Vzz holds 1.93 electrons, and the two across it 1.87 each on average; Br2's p orbital along the axis of Vzz holds 1.70 electrons, and the two across it 1.84 each on average; Br3's p orbital along the axis of Vzz holds 1.85 electrons, and the two across it 1.75 each on average. These counts move charge from anions to cations, so they compare only between sites with like neighbours, and to about 0.03 electron. In our tests an imbalance of under 0.2 electron followed the gradient poorly.", "The gradients are those of the magnetic state, whose order, uneven filling of the orbitals or slight distortion can give a site a gradient or an asymmetry that the structure's symmetry forbids. Where it makes a site's atoms differ, the largest is given. Vzz runs from −13.5 to −12.8 at Br3. An NQR line leaves out the hyperfine field of that order, which would split it.", "Where the asymmetry is near 1, Vzz's sign and axis say little.", "The remaining notes are on the crystal's structure and ground state.", "The ground state's moments on plutonium are the spins alone, without the orbital moments that spin–orbit coupling brings. The real moments on plutonium, and their order, may be quite different, or they may vanish.", "The magnetic order is undecided, since the lowest states are too close to rank with confidence.", "An order of the f orbitals strains the crystal by up to 0.7% and shifts atoms by up to 0.04 Å, which is averaged out in the structure that is given.", "The electrons with a U may settle in several states, and this is the lowest that a search found in this cell."]}, "run_times": {"this_property": ["r²SCAN+U single point with electric field gradients (12 atoms, 96 k-points, spin-polarised): 66 s on 16 vCPUs (Intel Xeon).", "r²SCAN+U single point (12 atoms, 96 k-points, spin-polarised): 50 s on 16 vCPUs (Intel Xeon).", "Together these used 31 vCPU-minutes."]}}